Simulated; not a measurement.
{"formula": "BaLaPuO6", "space_group": "P-31c", "property": "band gap", "method": {"name": "HSE06, without phonons or spin–orbit coupling", "program": "dft", "known_error": "We have no test on such magnets, and in our tests on four magnetic dioxides of actinides HSE06 missed the measured gap by 0.3 eV on average."}, "notes": ["Spin–orbit coupling, which is left out, splits a partly filled f shell, and may change this gap markedly.", "The remaining notes are on the crystal's structure and ground state.", "A partly filled 5f shell has several states in r²SCAN, and a calculation can end in one that is up to 0.1 eV per atom above the lowest, with another gap and another ranking of the magnetic orders.", "r²SCAN puts the filled 5f levels of plutonium too high and the empty ones too low, so the real gap may be much wider than r²SCAN's, as it was by 1.5 to 2 eV in our tests of three dioxides.", "r²SCAN can choose the wrong magnetic order, or give one to a crystal that really has none."], "caution": "The crystal's structure or ground state is in some doubt; see the notes after the results.", "values": {"band_gap_eV": 3.26, "gap_type": "direct", "valence_top_at": "M", "conduction_bottom_at": "M", "least_direct_gap_eV": 3.26, "band_gap_with_spin_orbit_eV": null}, "structure": {"cell": {"a": 6.09, "c": 10.259}, "sites": [["Ba", "2b", 0, 0, 0], ["La", "2c", "1/3", "2/3", 0.25], ["Pu", "2d", "2/3", "1/3", 0.25], ["O", "12i", 0.0493, 0.3975, 0.6447]], "relaxed_in": "r²SCAN", "starting_structure": "a calculated one from the Alexandria database"}, "ground_state": {"method": "r²SCAN", "program": "dft", "energy_above_hull_meV_per_atom": 77, "band_gap_eV": 2.11, "band_gap_with_spin_orbit_eV": 1.59, "magnetic_order": "ferromagnetic", "kind_of_order_is_decided_in_this_method": false}, "notes_on_the_results": {"notes": ["Both edges belong to the majority spin.", "HSE06 with spin–orbit coupling isn't set up here for magnets. The change that the coupling makes in r²SCAN would leave a gap of 2.75 eV, but what it does to this partly filled shell there needn't hold in HSE06.", "The remaining notes are on the crystal's structure and ground state.", "The ground state's moments on plutonium are the spins alone, without the orbital moments that spin–orbit coupling brings. The real moments on plutonium, and their order, may be quite different, or they may vanish.", "The magnetic order is undecided, since the lowest states are too close to rank with confidence.", "The gap depends on the order: in r²SCAN and on the same k-points, another state, with opposed spins and no net moment, has a gap that is 0.06 eV wider."]}, "run_times": {"this_property": ["HSE06 single point with band energies, 2 runs (18 atoms, 32 k-points, bands at 1 k-point, spin-polarised): 1.9 to 4.1 min each on 16 vCPUs.", "PBEsol+U single point, 2 runs (18 atoms, 12 k-points, spin-polarised): 13 to 16 s each on 4 vCPUs (Intel Xeon).", "PBEsol+U search for the lowest filling of the orbitals (18 atoms, 12 k-points, spin-polarised, light settings): 2.0 min on 4 vCPUs (Intel Xeon).", "Together these used 1.8 vCPU-hours."]}}